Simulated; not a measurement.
{"formula": "LaScMgZn", "space_group": "P4mm", "property": "a calculation that gave no result", "of": {"calculation": "the spins' linear response", "settings": {"transition": "Curie", "functional": "r2SCAN"}}, "method": {"name": "the spins' linear response, for the crystal as relaxed in r²SCAN", "program": "dft"}, "caution": "The crystal's structure or ground state is in some doubt; see the notes after the results.", "structure": {"cell": {"a": 3.548, "c": 7.841}, "sites": [["La", "1a", 0, 0, 0], ["Sc", "1a", 0, 0, 0.4424], ["Mg", "1b", 0.5, 0.5, 0.6853], ["Zn", "1b", 0.5, 0.5, 0.2716]], "relaxed_in": "r²SCAN", "starting_structure": "a calculated one from the Alexandria database"}, "ground_state": {"method": "r²SCAN", "program": "dft", "energy_above_hull_meV_per_atom": 60, "magnetic_order": "ferromagnetic", "kind_of_order_is_decided_in_this_method": false}, "notes_on_the_results": {"notes": ["The calculation in r²SCAN gave no ordering temperature. On the response's finer mesh some of its spins lose over half of their moment, which makes it another magnetic state, so there are no values.", "The remaining notes are on the crystal's structure and ground state.", "The magnetic order is undecided, since a rougher run with opposed spins, which are slight within the atomic spheres, ended near or below parallel spins and wasn't followed up. DFT often gives a metal weak moments that the real one lacks, so this one's may not be real."]}, "run_times": {"this_calculation": ["r²SCAN single point (4 atoms, 144 k-points, spin-polarised, light settings): 10 s on 4 vCPUs (AMD EPYC).", "r²SCAN single point with exchange couplings (4 atoms, 1,000 k-points, spin-polarised): 3.6 min on 16 vCPUs (AMD EPYC).", "Together these used 58 vCPU-minutes."]}}